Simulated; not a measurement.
{"formula": "Tl2Pt5S6", "space_group": "P2_1/c", "property": "Bader charges", "method": {"name": "r²SCAN, with Bader's analysis of the density", "program": "our DFT code", "known_error": "In our tests on over 100 crystals, our DFT code's and VASP's mean charges of an element differed by 0.01 e in the median, and by about 0.3 e at most, in perchlorates, where our DFT code's match a calculation with all the electrons."}, "notes": ["Sites are numbered by element in the order of the structure's list, and are given only where an element's atoms differ by 0.05 e or more.", "A Bader charge is not an oxidation state: in a salt it's usually smaller, and in an alloy it also counts how the atoms share the space.", "Our own script averages the atoms' charges, and gives any maximum of the density on a bond between two like atoms of a non-metal or metalloid to those atoms.", "The values leave out spin–orbit coupling.", "The remaining notes are on the crystal's structure and ground state.", "With spin–orbit coupling a gap in r²SCAN is usually too narrow, so it needn't be nearer the real one than the gap without."], "caution": "The crystal's structure or ground state is in some doubt; see the notes after the results.", "values": {"mean_charges_e": {"Tl": 0.61, "Pt": 0.21, "S": -0.38}, "charges_of_unlike_sites_e": {"S1": -0.42, "S2": -0.39, "S3": -0.33}, "mean_basin_volumes_Å3": {"Tl": 27.2, "Pt": 20.2, "S": 19.6}}, "structure": {"cell": {"a": 7.013, "b": 7.011, "c": 12.404, "beta": 116.4}, "sites": [["Tl", "4e", 0.3375, 0.2098, 0.4548], ["Pt", "2a", 0, 0, 0], ["Pt", "4e", 0.0007, 0.5731, 0.7674], ["Pt", "4e", 0.4997, 0.1868, 0.2551], ["S", "4e", 0.1545, 0.6572, 0.388], ["S", "4e", 0.2559, 0.0602, 0.6645], ["S", "4e", 0.2575, 0.5663, 0.6932]], "relaxed_in": "r²SCAN", "starting_structure": "a calculated one from the Materials Project"}, "ground_state": {"method": "r²SCAN", "program": "our DFT code", "energy_above_hull_meV_per_atom": 0, "magnetic_order": "none"}, "notes_on_the_results": {"notes": ["The remaining notes are on the crystal's structure and ground state.", "The ground state's band edges weren't searched for again with spin–orbit coupling, so its gap with that may be too wide.", "Without spin–orbit coupling, a narrow gap in r²SCAN of a compound of Sb, Te, Hg or Tl can be too wide as well as too narrow."]}, "run_times": {"this_property": ["Our DFT code, r²SCAN single point with Bader charges (26 atoms, 90 k-points): 31 s on 16 vCPUs (AMD EPYC)."]}}